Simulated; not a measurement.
{"formula": "RhPd5Al6", "space_group": "Cmmm", "property": "Bader charges", "method": {"name": "r²SCAN, with Bader's analysis of the density", "program": "our DFT code", "known_error": "In our tests on over 100 crystals, our DFT code's and VASP's mean charges of an element differed by 0.01 e in the median, and by about 0.3 e at most, in perchlorates, where our DFT code's match a calculation with all the electrons."}, "notes": ["A Bader charge is not an oxidation state: in a salt it's usually smaller, and in an alloy it also counts how the atoms share the space.", "Our own script averages the atoms' charges, and gives any maximum of the density on a bond between two like atoms of a non-metal or metalloid to those atoms.", "Electrons between the atoms, as in an electride, count as an atom's unless the density has a maximum there."], "structure": {"cell": {"a": 4.298, "b": 12.91, "c": 6.077}, "sites": [["Rh", "2a", 0, 0, 0], ["Pd", "2d", 0, 0, 0.5], ["Pd", "4i", 0, 0.3331, 0], ["Pd", "4j", 0, 0.3319, 0.5], ["Al", "4l", 0, 0.5, 0.2455], ["Al", "8n", 0, 0.1644, 0.2478]], "relaxed_in": "r²SCAN", "starting_structure": "a calculated one from the Alexandria database"}, "values": {"mean_charges_e": {"Rh": -2.31, "Pd": -1.78, "Al": 1.87}, "mean_basin_volumes_Å3": {"Rh": 23.2, "Pd": 21.5, "Al": 6.3}}, "ground_state": {"method": "r²SCAN", "program": "our DFT code", "energy_above_hull_meV_per_atom": 49, "magnetic_order": "none"}, "run_times": {"this_property": ["Our DFT code, r²SCAN single point with Bader charges (12 atoms, 540 k-points): 17 s on 16 vCPUs (AMD EPYC)."]}}